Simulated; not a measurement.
{"step": "AlCpI* → AlI* + (Cp)*", "abbreviations": {"Cp": "cyclopentadienyl, C5H5"}, "face": "γ-TiAl(110)", "about": "Part of a network of reactions for the thermal atomic layer deposition of TiAl on itself. The slab was cut from the crystal at rev-vdW-DF2's lattice (a = 2.808, c = 4.064 Å), and is 8.4 Å thick, with its lowest 57% of atoms held and Al outermost. Its indices are those of the usual four-atom cell, whose a is √2 times that one. In rev-vdW-DF2 it had the lowest surface energy, by only 1 to 3%, of 8 endings of 5 low-index faces that aren't polar, each in its smallest cell, at chemical potentials midway between those of the film's equilibria with its two neighbouring solids. In rev-vdW-DF2's tests of this slab with Cl, CO and an adatom, a finer k-mesh than the energies' moved an energy of adsorption by up to 0.02 eV (1.3%), a wider cell (where the site was the same) by 0.02 eV (1.4%), and more held layers by 0.09 eV (6.0%), where the percentages are of those energies' mean size. The film is taken to be this form of the crystal, though it may grow in another, or be amorphous. The clean slab has no moment in rev-vdW-DF2, but r²SCAN+rVV10 has a magnetic state that is 5 meV an atom lower, which isn't used.", "method": "Plane-wave PAW DFT in our DFT code. rev-vdW-DF2 made the structures and vibrations, from starts that learned potentials proposed, and r²SCAN+rVV10, optB88-vdW and RPBE are single points on those structures. optB88-vdW is close kin to rev-vdW-DF2, so their agreement shows little, and RPBE has no dispersion, so it binds large fragments too weakly. A star marks what is adsorbed. Each fragment is alone in its cell on a clean face, where a film that grows is crowded and rough. Energies are electronic, with no zero-point energy unless they say so. The slab is Al48Ti36, with its lowest 48 atoms held, in a cell of 1.37 nm² by 25 Å, with a dipole correction. Its k-mesh is 2×2 shifted for structures and 3×3 for energies, which are extrapolated from a Gaussian smearing of 0.2 eV. Each energy had a search for lower electronic states. rev-vdW-DF2's also tested for a magnet, and the other methods have spin only where it found one. Wavenumbers are with the slab held still, so by the reduced mass the stretch of a bond to one of its atoms is too low, by up to about half where that atom is much the lighter. Reactants and products are each at their lowest found, and apart, from runs that aren't among those timed here. Atoms count as bonded within 1.22 times the sum of their covalent radii plus 0.1 Å, and hollows of different stacking aren't told apart.", "search": "The learned potential PET-MAD began 32 scans, and refined the lowest, which it also tried at 24 other places. Another learned potential climbed from 32 copies of the lowest tops. DFT tried 1 of the lowest paths, and a lower one may exist. Moves between sites and conformers are taken to be faster than the step. One calculator jumped between all these structures, which is the likely cause of any warning on its trajectory's energy.", "known_errors": ["Against 15 barriers of small molecules on Ru, Rh, Ir and NiAl, derived from measurements (three are those of functionals that match molecular beams, one of them RPBE), the mean absolute error was 0.41 eV (46% of the mean size) in rev-vdW-DF2, 0.50 (55%) in r²SCAN+rVV10, 0.35 (39%) in optB88-vdW and 0.16 (18%) in RPBE. On average rev-vdW-DF2 put the 7 from the gas 0.56 eV (77%) too low, the 5 splittings on the surface 0.29 eV (31%) too low and the 3 recombinations 0.28 eV (22%) too high. In rev-vdW-DF2, 29 differences between them of over 0.2 eV (0.87 on average) were 58% off, and 86% had the right sign. So rev-vdW-DF2 missed our pass mark (0.2 eV and 25%, with differences under 50% off and 85% right in sign). RPBE met it. Trends between faces are barely tested. No measured case had a halogen, a precursor or a large ligand, or was on Mo or a silicide.", "In all 26 whole reactions that were checked against tabulated enthalpies (of metal halides, carbonyls and RuO₄), all four methods put the way from the gaseous precursor to the film too far uphill, by a mean 1.6 to 1.9 eV a molecule (47% to 57% of the mean size). Their spread doesn't show this error, and how it's shared among the steps is unknown.", "A random 162 steps were searched again on PET-MAD alone, about three times as hard and from another seed. In rev-vdW-DF2 its top was over 0.1 eV lower (about 14% of a typical barrier) in 24, and that much higher in 11. Only 10 of the lower ones were converged saddles that lead to the products, and those were at most 0.5 eV lower.", "As a test of the program alone, VASP made r²SCAN+rVV10 single points on the same structures for 1099 steps of smaller fragments without spin. Its barriers differed from our DFT code's by a mean 0.004 eV (0.6% of their mean size), and by at most 0.03."], "outcome": "The top is a saddle that was converged on DFT's forces, with a negative curvature along its mode. DFT relaxations from its two sides gave the structures before and after it. Those could stop at 0.05 eV/Å, so either may be a shelf and no true minimum.", "top_above_the_reactants_eV": {"rev-vdW-DF2": 0.38, "r²SCAN+rVV10": 0.41, "optB88-vdW": 0.37, "RPBE": 0.38, "range": "0.04 eV, 10% of their mean size (0.04 eV without RPBE)"}, "reaction_energy_eV": {"rev-vdW-DF2": 0.21, "r²SCAN+rVV10": 0.23, "optB88-vdW": 0.19, "RPBE": 0.08, "range": "0.15 eV, 85% of their mean size (0.04 eV without RPBE)", "signs": "agree"}, "rates": {"about": "By transition-state theory, at kT/h over the highest in free energy of the top and the two sides, with no tunnelling, diffusion or count of equivalent paths. Where two fragments meet, a constant is per site, and is to be multiplied by both coverages. The adsorbate's atoms vibrate harmonically on a rigid slab, with imaginary modes and those under 50 cm⁻¹ raised to that, which understates the entropy of what is loosely bound.", "°C": [200, 300, 400], "forward": {"rev-vdW-DF2_zero_point_change_to_the_top_eV": -0.02, "rev-vdW-DF2_prefactor_over_the_top_at_300_°C_per_s": "2.3e+12", "log10_rate_constant_per_s": {"rev-vdW-DF2": [8.5, 9.2, 9.7], "r²SCAN+rVV10": [8.2, 8.9, 9.5], "optB88-vdW": [8.6, 9.3, 9.8], "RPBE": [8.5, 9.2, 9.7], "range": [0.4, 0.4, 0.3], "range_without_RPBE": [0.4, 0.4, 0.3]}}, "backward": {"rev-vdW-DF2_zero_point_change_to_the_top_eV": -0.01, "rev-vdW-DF2_prefactor_over_the_top_at_300_°C_per_s": "1.1e+12", "log10_rate_constant_per_s": {"rev-vdW-DF2": [10.4, 10.7, 10.9], "r²SCAN+rVV10": [10.2, 10.5, 10.8], "optB88-vdW": [10.2, 10.6, 10.8], "RPBE": [9.0, 9.5, 9.9], "range": [1.4, 1.2, 1.0], "range_without_RPBE": [0.2, 0.2, 0.1]}}}, "in_rev-vdW-DF2": {"apart": {"AlCpI*": "Al to 4 Al and 1 Ti; I to 1 Al", "AlI*": "Al to 4 Al and 1 Ti", "(Cp)*": "C to 1 Al (×2)"}, "along_the_path": {"before": {"eV_against_the_top_on_the_structures_mesh": -0.24, "parting_Al1–C8_Å": 2.12, "bonded": "Al to 4 Al and 1 Ti; I to 1 Al"}, "top": {"eV_against_the_top_on_the_structures_mesh": 0.0, "parting_Al1–C8_Å": 2.73, "bonded": "Al to 4 Al and 1 Ti; C to 1 Al"}, "after": {"eV_against_the_top_on_the_structures_mesh": -0.15, "parting_Al1–C8_Å": 3.7, "bonded": "Al to 2 Al and 2 Ti; C to 1 Al (×3)"}}, "at_the_top": {"bonds_to_the_slab_Å": {"Al1–Ti(s)": [2.56], "Al1–Al(s)": [2.74, 2.75, 2.92, 2.93], "C2–Al(s)": [2.29]}, "own_bonds_Å": {"C2–C4": 1.43, "C4–C6": 1.4, "C6–C8": 1.43, "C2–C10": 1.44, "C8–C10": 1.42, "Al1–I12": 2.58}, "bader_charge_e": -0.98, "bader_charges_e": {"Al1": 0.43, "C2": -0.36, "C4": -0.06, "C6": -0.09, "C8": -0.22, "C10": -0.19, "I12": -0.7}, "work_function_eV": {"clean": 4.29, "with_it": 4.39}, "d_band_centre_of_the_bonded_atoms_when_clean_eV": 1.13, "largest_move_of_a_slab_atom_Å": 0.21, "wavenumbers_cm-1": "13i 23 54 65 77 88 118 130 171 202 218 355 570 577 708 724 754 800 819 842 865 983 998 1041 1056 1102 1235 1327 1340 1398 1419 3079 3092 3119 3133 3136", "structure_Å": "Al1 0.00 0.00 1.21; C2 2.41 -3.53 2.38; H3 3.11 -4.37 2.42; C4 1.04 -3.57 2.76; H5 0.43 -4.47 2.83; C6 0.60 -2.27 3.02; H7 -0.39 -1.98 3.37; C8 1.71 -1.38 2.82; H9 1.77 -0.34 3.15; C10 2.83 -2.15 2.42; H11 3.85 -1.80 2.34; I12 -0.98 1.17 3.29; Ti(s) -0.01 0.24 -1.34; Al(s) -2.16 -1.18 -0.02; Al(s) 2.22 -1.15 0.09; Al(s) -2.11 1.62 0.01; Al(s) 2.10 1.63 -0.01; Al(s) 2.05 -3.95 0.16"}}, "run_times": ["a search for a fragment's poses with the learned potential PET-MAD (96 atoms): 1,572 s on 16 vCPUs (Intel Xeon).", "a search for a step's saddles with the learned potential PET-MAD (96 atoms): 1,624 s on 16 vCPUs (AMD EPYC).", "rev-vdW-DF2 search for a saddle and its ends in our DFT code, with the learned potential PET-MAD choosing the steps (96 atoms): 386 s on 16 vCPUs (AMD EPYC).", "rev-vdW-DF2 relaxation of a slab in our DFT code (84 atoms): 24 s on 16 vCPUs (AMD EPYC).", "rev-vdW-DF2 single point on a slab in our DFT code, with a search for lower electronic states, 3 runs (84 to 96 atoms): 22 to 296 s each on 16 vCPUs (AMD EPYC).", "r²SCAN+rVV10 single point on a slab in our DFT code, with a search for lower electronic states, 2 runs (84 to 96 atoms): 85 to 249 s each on 16 vCPUs (AMD EPYC).", "optB88-vdW single point on a slab in our DFT code, with a search for lower electronic states, 2 runs (84 to 96 atoms): 35 to 162 s each on 16 vCPUs (AMD EPYC, Intel Xeon).", "RPBE single point on a slab in our DFT code, with a search for lower electronic states, 2 runs (84 to 96 atoms): 26 to 58 s each on 16 vCPUs (AMD EPYC, Intel Xeon).", "searches for saddles and their ends with a learned potential, and not DFT (96 atoms): 8 s on one shared H100.", "rev-vdW-DF2 force constants of an adsorbate by finite differences in our DFT code, 2 runs (96 atoms): 488 to 1,511 s each on 16 vCPUs (AMD EPYC, Intel Xeon)."]}